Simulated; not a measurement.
{"formula": "MoPd2Au", "space_group": "R-3m", "property": "Mössbauer parameters", "of": {"nucleus": "197Au"}, "method": {"name": "r²SCAN", "program": "dft", "known_error": "Those of linear gold(I) were 11 to 38% too small, and those of square-planar gold(III) up to 1.9 mm/s off, most of all where the measured one is near zero."}, "notes": ["Spin–orbit coupling is left out, which can move the gradients at and beside Au. In our tests it moved some heavy elements' by next to nothing, and Bi's in Bi₂Se₃ by over half."], "structure": {"cell": {"a": 2.797, "c": 27.738}, "sites": [["Mo", "3a", 0, 0, 0], ["Pd", "6c", 0, 0, 0.2539], ["Au", "3b", 0, 0, 0.5]], "relaxed_in": "r²SCAN", "starting_structure": "a calculated one from the Alexandria database"}, "values": {"sites": {"Au": {"isomer_shift_mm_per_s": null, "quadrupole_splitting_mm_per_s": 1.41, "Vzz_1e21_V_per_m2": 13.3, "asymmetry": 0, "Vzz_axis": "along c"}}}, "ground_state": {"method": "r²SCAN", "program": "dft", "energy_above_hull_meV_per_atom": 58, "magnetic_order": "none"}, "notes_on_the_results": {"notes": ["The parameters are for atoms at rest. Velocities are for the γ ray of 77.3 keV. The splitting has the sign of eQVzz, for the ground level's tabulated quadrupole moment Q of +547 mb (Stone, IAEA, INDC(NDS)-0833, 2021).", "At Au the isomer shift comes out as +0.66 mm/s.", "By Löwdin's projections in the DFT code, Au's d orbitals hold 9.73 electrons, and dxy + dx²−y² − (dxz + dyz)/2 − dz² is −0.01, with z along the axis of Vzz. These counts move charge from anions to cations, so they compare only between sites with like neighbours, and to about 0.03 electron. A positive imbalance makes Vzz more positive, but uneven p orbitals, which aren't counted, often outweigh it.", "The isomer shift is against a source in Pt, from the density at the nucleus by a straight line that is fitted to the measured shifts of 12 sites. It misses those by nearly a fifth of their range, so the shift isn't given as a value."]}, "run_times": {"this_property": ["r²SCAN single point with electric field gradients (4 atoms, 16,000 k-points): 88 s on 4 vCPUs (Intel Xeon).", "r²SCAN single point with electric field gradients on a coarser k-mesh as a check (4 atoms, 6,912 k-points): 31 s on 4 vCPUs (Intel Xeon).", "r²SCAN single point (4 atoms, 3,456 k-points): 19 s on 4 vCPUs (Intel Xeon).", "Together these used 9.2 vCPU-minutes."]}}